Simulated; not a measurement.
{"material": "amorphous In₅₀Si₃₀W₂₀ oxide", "nominal_atomic_percent": {"In": 16.95, "O": 66.1, "Si": 10.17, "W": 6.78}, "how_its_cells_were_made": "The learned potential PET-MAD-S 1.6 cooled 6 melts of about 100 atoms (starting temperature 3500 to 4000 K) at 77 to 89 K/ps, with its pressure corrected to DFT's, to 45% of their starting temperature, and then to 300 K in a few ps. VASP, in r²SCAN+rVV10 without spin, then relaxed each glass's atoms and volume at 0 K. Springs kept the hot anions from pairing. So fast a quench leaves more disorder than a real glass has, and the composition may really crystallise or unmix.", "cells": 5, "density": {"method": "The volume that VASP's r²SCAN+rVV10 gave after the learned potential's quench.", "known_error": "It was 4% from the measured density (root mean square) in 45 oxide glasses and dense films.", "g_per_cm3": 5.52}, "thermal_conductivity": {"method": "Calculated by the harmonic theory of Allen and Feldman, in r²SCAN+rVV10 without spin, by our plane-wave PAW DFT code. That relaxed each cell's atoms again at its volume, to 0.003 eV/Å, and found its force constants by perturbation theory, at 500 eV and Γ. They were interpolated to 4×4×4 wavevectors, with the long-ranged forces of the Born charges. A mode's diffusivity sums its couplings to the others by the heat flux, and we gave that sum's delta function a Gaussian's standard deviation of 1.1 to 1.2 meV, which is four spacings of the lower half of the modes. The modes have Bose–Einstein statistics, and the structure is frozen at every temperature. Anharmonicity, the long free paths of sound waves, any electrons' heat and a film's interfaces are left out.", "known_error": "It usually reads low, and it failed its check on films. For about 55 bulk oxide glasses at room temperature, it gave a median 0.8 of the measured value, and 0.65 to 1.1 for eight in ten. About a quarter of those were measured as diffusivities, which we multiplied by our own heat capacities. For 19 oxide and nitride films the median was 0.8 too, but that range was 0.5 to 1.6, and it predicted the changes between one laboratory's films no better than assuming none. In–Zn and In–Ga–Zn oxides read 0.45 to 0.75, and no oxide of Hf or Zr could be checked. Other temperatures are nearly unchecked, and the cold values can be much lower still, as Si₃N₄'s was at 100 K.", "numerical_tests": "In tests on three to fourteen oxide cells each, other k-points, a higher cutoff or HSE06 moved the value at 300 K by under 2%. Twice the atoms moved Al₂O₃'s by 2%, and SiO₂'s by −1 ± 8%. VASP's force constants, with our own sum, agreed within 3% in two cells.", "cautions": ["Some of these results are doubtful; see the notes after them."], "at_300_k_w_per_m_k": 0.573, "its_standard_error_over_the_cells": 0.01, "by_cell_at_300_k_w_per_m_k": {"1": 0.566, "2": 0.584, "3": 0.587, "4": 0.532, "5": 0.595}, "thermal_diffusivity_at_300_k_mm2_per_s": 0.266, "by_temperature_w_per_m_k": {"100 K": 0.347, "150 K": 0.439, "200 K": 0.5, "250 K": 0.542, "300 K": 0.573, "400 K": 0.614, "500 K": 0.639, "600 K": 0.654}, "notes_on_the_results": {"cautions": ["In cell 3, some interpolated modes away from Γ are imaginary, and are left out."]}}, "minimum_thermal_conductivity": {"method": "Cahill and Pohl's formula, for comparison, with the speeds of sound from Voigt's averages of VASP's r²SCAN+rVV10 elastic constants. For those a learned potential proposed how the ions follow a strain.", "known_error": "For about 75 oxides and nitrides, the value at 300 K was a median 1.0 times the measured one, and 0.7 to 1.6 for eight in ten. Such cells' Young's moduli average about a fifth under the measured ones, so the speeds are probably a tenth low.", "longitudinal_and_transverse_speeds_km_per_s": [4.21, 2.2], "at_300_k_w_per_m_k": 0.78, "at_high_temperature_w_per_m_k": 0.84}, "thermodynamics": {"method": "Our harmonic sums over the same r²SCAN+rVV10 modes of our DFT code, at constant volume.", "known_error": "They weren't checked against measurements. They leave out anharmonicity, expansion, the glass transition and the configurational entropy.", "heat_capacity_j_per_g_k": {"100 K": 0.173, "150 K": 0.25, "200 K": 0.309, "250 K": 0.354, "300 K": 0.39, "400 K": 0.44, "500 K": 0.471, "600 K": 0.491}, "vibrational_entropy_at_300_k_j_per_k_and_mole_of_atoms": 19.8, "zero_point_energy_mev_per_atom": 77.7}, "vibrations": {"method": "Our sums over the same harmonic r²SCAN+rVV10 modes and Allen–Feldman diffusivities of our DFT code, with the cells pooled. A participation ratio is 1 where all atoms share a mode's energy equally.", "known_error": "They weren't checked against measurements. In four cells of various glasses, VASP's wavenumbers agreed within about 5 cm⁻¹ (root mean square). So small a cell describes the lowest band poorly, and overstates a localised mode's participation ratio.", "columns": ["per cent of the modes", "their mean diffusivity in mm²/s", "per cent of the conductivity at 300 K", "their mean participation ratio at Γ", "per cent of the infrared intensity at Γ, by the Born charges of every cell"], "by_wavenumber_per_cm": {"0 to 100": [11.2, 0.5, 29.5, 0.24, 1.0], "100 to 200": [18.2, 0.345, 31.8, 0.35, 4.7], "200 to 300": [14.1, 0.228, 15.2, 0.36, 6.4], "300 to 400": [12.9, 0.181, 9.9, 0.31, 8.4], "400 to 500": [11.0, 0.146, 5.8, 0.24, 10.0], "500 to 600": [8.5, 0.12, 3.2, 0.17, 10.1], "600 to 700": [4.3, 0.104, 1.1, 0.1, 8.0], "700 to 800": [3.8, 0.11, 0.8, 0.1, 10.4], "800 to 900": [5.4, 0.143, 1.2, 0.1, 16.6], "900 to 1000": [5.9, 0.13, 0.9, 0.13, 12.2], "1000 to 1100": [3.7, 0.112, 0.4, 0.08, 8.9], "1100 to 1200": [0.8, 0.116, 0.1, 0.04, 3.2], "1200 to 1300": [0.1, 0.004, 0.0, 0.02, 0.1]}}, "dielectric_response": {"method": "Perturbation theory in r²SCAN+rVV10 by our DFT code, on a shifted 2×2×2 mesh, with the ions' part from the harmonic modes at Γ. One soft mode can dominate that part in a cell, so these are medians over every cell.", "known_error": "These weren't themselves checked against measurements. In 356 oxide cells both constants were a median 2% above those of a method in VASP, whose static constant erred by about 25% against measured oxides. That one was 1.6 to 1.8 times too high for five of nine films with much La or Zr, and only 0.4 to 0.6 of the four highest measured constants, those of Nb₂O₅, SrTa₂O₆, LaLuO₃ and a bismuth borate.", "electronic_dielectric_constant": 3.49, "static_dielectric_constant": 10.9, "mean_born_charges_e": {"In": 3.39, "O": -1.9, "Si": 3.33, "W": 4.92}}, "notes_on_the_results": {"remarks": ["One melt gave no relaxation. The relaxation stalled."]}, "run_times": ["r²SCAN+rVV10 relaxation, perturbation theory with a field and Allen–Feldman sums in our DFT code, 5 runs (98 to 103 atoms): 509 to 601 s each on 16 vCPUs (AMD EPYC)."]}